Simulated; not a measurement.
{"formula": "FeAl(BO3)2", "space_group": "R-3", "property": "effective masses", "method": {"name": "r²SCAN+U without spin–orbit coupling or phonons, as the bare bands' conductivity masses, averaged over each edge's carriers at 300 K", "program": "The DFT code and BoltzTraP2 26.3.1"}, "notes": ["A carrier's mass is the harmonic mean over directions.", "The distance to the next band is the least at one k-point, among the states within 0.1 eV of the edge.", "The masses are averaged over magnetic domains.", "The moments are held in their order, which a real crystal may have lost at 300 K. Another order, even of nearly the same energy, can halve or double a heavy mass.", "Values are capped at 50 mₑ. A heavier mass is only rough, and the interpolation's noise can make it far too light.", "These masses can depend strongly on the U, and with the same U two codes differed by a quarter in one of our tests. Real carriers in such a crystal may hop as small polarons, which are left out.", "The remaining notes are on the crystal's structure and ground state.", "In our tests on oxides, the gap in r²SCAN with a U missed measured ones by 0.5 eV on average, and was about as often too wide as too narrow.", "r²SCAN+U can choose the wrong magnetic order, or give one to a crystal that really has none."], "caution": "Some of these results are doubtful; see the notes after them.", "structure": {"cell": {"a": 4.551, "c": 14.162}, "sites": [["Fe", "3a", 0, 0, 0], ["Al", "3b", 0, 0, 0.5], ["B", "6c", 0, 0, 0.2462], ["O", "18f", 0.0141, 0.3093, 0.2468]], "relaxed_in": "r²SCAN+U (U = 2.5 eV on Fe)", "starting_structure": "a calculated one from the Alexandria database"}, "values": {"electron_mass_mₑ": 30, "electron_masses_by_direction_mₑ": {"in the ab plane": 22, "along c": "over 50"}, "electron_density_of_states_mass_mₑ": 22, "effective_density_of_conduction_states_at_300_K_per_cm3": 2.7e+21, "distance_to_the_next_conduction_band_of_its_spin_eV": 0.0, "hole_mass_mₑ": 4.4, "hole_masses_by_direction_mₑ": {"in the ab plane": 3.7, "along c": 7.2}, "hole_density_of_states_mass_mₑ": 5.8, "effective_density_of_valence_states_at_300_K_per_cm3": 3.5e+20, "distance_to_the_next_valence_band_of_its_spin_eV": 0.01}, "ground_state": {"method": "r²SCAN+U", "program": "dft", "energy_above_hull_meV_per_atom": 5, "magnetic_order": "antiferromagnetic"}, "notes_on_the_results": {"notes": ["Electrons: 22.2 mₑ in the ab plane and 95 along c, with a harmonic mean of 29.7. Their density-of-states mass, with all bands and valleys, is 22.5 mₑ. At the edge's own wavevector, the next band of its spin lies 0.07 eV higher. Among the states within 0.1 eV of the edge, that vertical distance falls to zero.", "The magnetic cell is twice as large as the crystal's primitive cell. That folds the bands, so the next band can be the same one, brought from another wavevector."], "on_the_method": {"known_error": "We have no test on magnets or on bands as narrow as its electrons' and holes', whose masses depend strongly on the functional and the U, and whose real carriers often hop as small polarons."}}, "run_times": {"this_property": ["r²SCAN+U single point with band energies, 5 runs (20 atoms, 224 k-points, spin-polarised): from 28 s (bands at 162 k-points) to 36 s (bands at 320 k-points) on 16 vCPUs (AMD EPYC), summing to 2.7 min.", "BoltzTraP2, band interpolation and Boltzmann transport (20 atoms, 16 bands, 682 irreducible k-points): 18 s on 4 vCPUs (Intel Xeon).", "Together these used 44 vCPU-minutes."]}}